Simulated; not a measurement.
{"formula": "Mg8RuPd2", "space_group": "Immm", "property": "relaxed structure and formation energy", "method": {"name": "r²SCAN", "program": "dft", "known_error": "On alloys and other crystals with few anions or none in our tests, it missed measured formation enthalpies by 0.05 eV per atom and volumes by 1.5% on average. Its competing phases and elements may have used any of our builds. Put on one zero, their energies agreed within 0.13 meV per atom in nine of ten, but about one magnetic run in fifty ended in another state."}, "notes": ["A learned potential took the relaxation's first steps, and DFT finished it. No distortion of lower symmetry was looked for, except any that an order of spins or orbitals brings, so the crystal may be unstable against one.", "The hull is built from a list of measured and predicted phases of these elements, in the same method. Most of those were relaxed by a learned potential and then loosely by DFT, which in a few left the potential's cell as it was.", "In our tests the cohesive energies of 22 transition metals missed by 0.4 eV per atom on average, and a compound carries its elements' errors in proportion.", "The states at the Fermi level are averaged over about 0.1 eV.", "A label such as Mg1 counts that element's sites, in the structure's order.", "The formation energy is relative to hcp Mg, hcp Ru and fcc Pd (ferromagnetic in r²SCAN, unlike the real metal; the moments lower that metal by about 10 meV per Pd atom).", "Our list of phases has no other structure of this formula, so none was compared."], "structure": {"cell": {"a": 4.413, "b": 7.381, "c": 12.223}, "sites": [["Mg", "4g", 0, 0.3088, 0], ["Mg", "4i", 0, 0, 0.1389], ["Mg", "8l", 0, 0.2174, 0.3471], ["Ru", "2b", 0, 0.5, 0.5], ["Pd", "4j", 0.5, 0, 0.297]], "relaxed_in": "r²SCAN", "before_relaxation": {"source": "a calculated one from the Alexandria database", "space_group": "Immm", "cell": {"a": 4.438, "b": 7.463, "c": 12.256}, "sites": [["Mg", "4g", 0, 0.3094, 0], ["Mg", "4i", 0, 0, 0.1393], ["Mg", "8l", 0, 0.2174, 0.3475], ["Ru", "2b", 0, 0.5, 0.5], ["Pd", "4j", 0.5, 0, 0.2971]]}}, "values": {"formation_energy_eV_per_atom": -0.286, "energy_above_hull_meV_per_atom": 53, "cohesive_energy_eV_per_atom": 2.85, "band_gap_eV": 0.0, "states_at_fermi_level_per_eV_per_atom": 0.41, "unenhanced_sommerfeld_coefficient_mJ_per_K2_per_mol_of_atoms": 0.98, "density_g_per_cm3": 4.24, "volume_Å3_per_atom": 18.1, "magnetic_order": "none", "dimensions_of_bonding": 3, "is_polar": false, "nearest_neighbours_Å": {"Mg–Pd": 2.73, "Mg–Ru": 2.78, "Mg–Mg": 2.82}, "neighbours": {"Mg1": "7 Mg (1 at 2.82, 2 at 2.84 and 4 at 2.90 Å), 2 Pd at 2.85 Å and 2 Ru at 3.17 Å", "Mg2": "2 Ru at 2.78 Å, 8 Mg (2 at 2.84, 2 at 3.01 and 4 at 3.04 Å) and 2 Pd at 2.93 Å", "Mg3": "3 Pd (1 at 2.73 and 2 at 2.80 Å), 1 Ru at 2.80 Å and 8 Mg at 2.90 to 3.28 Å", "Ru": "12 Mg (4 at 2.78, 4 at 2.80 and 4 at 3.17 Å)", "Pd": "10 Mg at 2.73 to 2.93 Å"}, "shortest_distances_of_other_pairs_Å": {"Ru–Pd": 3.63}, "lowest_mixture_of_other_formulas": [{"formula": "Mg26Pd7", "space_group": "Fm-3", "share_of_atoms": 0.529, "formation_energy_eV_per_atom": -0.366, "structure_is_by_analogy": true}, {"formula": "Mg5Pd2", "space_group": "P6_3/mmc", "share_of_atoms": 0.243, "formation_energy_eV_per_atom": -0.468, "structure_is_from": "the Materials Project"}, {"formula": "Mg3Ru2", "space_group": "P4_132", "share_of_atoms": 0.227, "formation_energy_eV_per_atom": -0.138, "structure_is_from": "the Materials Project"}], "energy_above_that_mixture_meV_per_atom": 53}, "notes_on_the_results": {"notes": ["No lower state came from starting with parallel or opposed spins."]}, "run_times": {"relaxation_and_ground_state": ["The learned potential PET-MAD, first guess at the structure, which DFT may not use (11 atoms): 11 s on 4 vCPUs (AMD EPYC).", "r²SCAN single point, 7 runs (11 atoms): from 12 s (45 k-points, spin-polarised) to 22 s (192 k-points, spin-polarised, light settings) on 4 vCPUs (AMD EPYC), summing to 1.9 min.", "r²SCAN single point, 4 runs (22 atoms, spin-polarised, light settings): from 18 s (96 k-points) to 30 s (120 k-points) on 16 vCPUs (AMD EPYC), summing to 91 s.", "r²SCAN relaxation (11 atoms, 189 k-points, 5 steps): 9 s on 16 vCPUs (AMD EPYC).", "r²SCAN single point with band energies (11 atoms, 240 k-points, bands at 193 k-points): 11 s on 16 vCPUs (AMD EPYC).", "Together these used 38 vCPU-minutes."]}}